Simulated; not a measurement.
{"formula": "TiNbRu", "space_group": "Cmcm", "property": "electric field gradients and quadrupole couplings", "method": {"name": "r²SCAN", "program": "dft", "known_error": "In our tests on 74 crystals, 83 quadrupole couplings of various elements lay typically 10% from the measured ones, and within 25% four times in five, though small ones can be far off."}, "notes": ["The gradients are for atoms at rest. Vzz is the tensor's principal value of largest size. A coupling is the size of eQVzz/h, for the isotope's tabulated quadrupole moment Q (Stone, IAEA, INDC(NDS)-0833, 2021)."], "caution": "Some of these results are doubtful; see the notes after them.", "values": {"sites": {"Ti": {"Vzz_1e21_V_per_m2": -0.65, "asymmetry": 0.5, "isotope": "49Ti", "quadrupole_coupling_size_MHz": 3.89, "highest_NQR_line_MHz": 0.812}, "Nb": {"Vzz_1e21_V_per_m2": 4.77, "asymmetry": 0.2, "Vzz_axis": "along c", "isotope": "93Nb", "quadrupole_coupling_size_MHz": 36.9, "highest_NQR_line_MHz": 6.14}, "Ru": {"Vzz_1e21_V_per_m2": 2.84, "asymmetry": 0.59, "isotope": "101Ru", "quadrupole_coupling_size_MHz": 31.5, "highest_NQR_line_MHz": 8.93}}}, "structure": {"cell": {"a": 3.139, "b": 13.642, "c": 4.397}, "sites": [["Ti", "4c", 0, 0.077, 0.25], ["Nb", "4c", 0, 0.7552, 0.25], ["Ru", "4c", 0, 0.4195, 0.25]], "relaxed_in": "r²SCAN", "starting_structure": "a calculated one from the Alexandria database"}, "ground_state": {"method": "r²SCAN", "program": "dft", "energy_above_hull_meV_per_atom": 34, "magnetic_order": "none"}, "notes_on_the_results": {"notes": ["By Löwdin's projections, Nb's d orbitals hold 4.40 electrons, and dxy + dx²−y² − (dxz + dyz)/2 − dz² is −0.17, with z along the axis of Vzz. These counts move charge from anions to cations, so they compare only between sites with like neighbours, and to about 0.03 electron. A positive imbalance makes Vzz more positive, but uneven p orbitals, which aren't counted, often outweigh it.", "At Ti and Ru, a coarser mesh of k-points may change the gradient by up to a quarter, or by 0.04 × 10²¹ V/m² where it is small."]}, "run_times": {"this_property": ["r²SCAN single point with electric field gradients (6 atoms, 4,500 k-points): 17 s on 16 vCPUs (AMD EPYC).", "r²SCAN single point with electric field gradients (6 atoms, 1,980 k-points): 29 s on 4 vCPUs (AMD EPYC).", "r²SCAN single point (6 atoms, 972 k-points): 22 s on 4 vCPUs (AMD EPYC).", "Together these used 7.9 vCPU-minutes."]}}